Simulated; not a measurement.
{"formula": "Tl2CaF8", "space_group": "C2/m", "property": "relaxed structure and formation energy", "method": {"name": "r²SCAN", "program": "our DFT code", "known_error": "On oxides and halides in our tests, it missed measured formation enthalpies by 0.07 eV per atom and volumes by 1% on average. Its competing phases and elements may have used any of our builds. Put on one zero, their energies agreed within 0.13 meV per atom in nine of ten, but about one magnetic run in fifty ended in another state."}, "notes": ["A learned potential took the relaxation's first steps, and DFT finished it. No distortion of lower symmetry was looked for, except any that an order of spins or orbitals brings, so the crystal may be unstable against one.", "The values with spin–orbit coupling rest on a further run, with no atom moved. All the others leave it out. In our tests on six compounds, our DFT code and VASP differed by 0.01 eV per atom on average in the coupling's effect on the formation energy.", "The hull is built from a list of measured and predicted phases of these elements, in the same method. Most of those were relaxed by a learned potential and then loosely by DFT, which in a few left the potential's cell as it was.", "Without spin–orbit coupling, which lowers free atoms of Tl, Pb, Bi and Po, the cohesive energy is too high.", "A label such as F1 counts that element's sites, in the structure's order.", "The formation energy is relative to hcp Tl, fcc Ca and F₂ molecules.", "Our list of phases has no other structure of this formula, so none was compared.", "The gap of a halide in r²SCAN is typically 25 to 35% too narrow, by our tests."], "values": {"formation_energy_eV_per_atom": -2.586, "energy_above_hull_meV_per_atom": 31, "cohesive_energy_eV_per_atom": 3.79, "band_gap_eV": 3.56, "gap_is_direct": false, "least_direct_gap_eV": 3.6, "density_g_per_cm3": 5.86, "volume_Å3_per_atom": 15.48, "magnetic_order": "none", "formation_energy_with_spin_orbit_eV_per_atom": -2.561, "band_gap_with_spin_orbit_eV": 3.55, "least_direct_gap_with_spin_orbit_eV": 3.59, "dimensions_of_bonding": 3, "is_polar": false, "nearest_neighbours_Å": {"Tl–F": 2.08, "Ca–F": 2.18}, "neighbours": {"Tl": "7 F at 2.08 to 2.32 Å", "Ca": "6 F (2 at 2.18 and 4 at 2.29 Å) [CaF₆ octahedron, angles 71 to 109°]", "F1": "1 Tl at 2.08 Å and 1 Ca at 2.18 Å", "F2": "2 Tl at 2.16 and 2.25 Å (107° apart)", "F3": "2 Tl at 2.25 and 2.32 Å and 1 Ca at 2.29 Å"}, "shortest_distances_of_other_pairs_Å": {"Tl–Tl": 3.54, "Tl–Ca": 3.73}, "lowest_mixture_of_other_formulas": [{"formula": "TlF3", "space_group": "Pnma", "share_of_atoms": 0.727, "formation_energy_eV_per_atom": -2.006, "structure_is_from": "the Materials Project"}, {"formula": "CaF2", "space_group": "Fm-3m", "share_of_atoms": 0.273, "formation_energy_eV_per_atom": -4.245, "structure_is_from": "the Materials Project"}], "energy_above_that_mixture_meV_per_atom": 31}, "structure": {"cell": {"a": 9.324, "b": 6.919, "c": 5.434, "beta": 103.74}, "sites": [["Tl", "4i", 0.3212, 0, 0.5596], ["Ca", "2a", 0, 0, 0], ["F", "4i", 0.1742, 0, 0.7945], ["F", "4i", 0.4354, 0, 0.2565], ["F", "8j", 0.1443, 0.1933, 0.3024]], "relaxed_in": "r²SCAN", "before_relaxation": {"source": "a calculated one from the Alexandria database", "space_group": "C2/m", "cell": {"a": 9.582, "b": 7.033, "c": 5.353, "beta": 103.28}, "sites": [["Tl", "4i", 0.3224, 0, 0.5592], ["Ca", "2a", 0, 0, 0], ["F", "4i", 0.1749, 0, 0.7975], ["F", "4i", 0.4373, 0, 0.2504], ["F", "8j", 0.1445, 0.1937, 0.3002]]}}, "notes_on_the_results": {"notes": ["Through its 7 F, Tl shares edges with 3 Tl and 1 Ca, and corners with 3 Ca. Through its 6 F, Ca shares edges with 2 Tl, and corners with 6 Tl.", "The relaxed crystal is itself among the listed phases, one from Alexandria.", "No moments survive from a start with parallel spins.", "The band gap is indirect, from a point near k = (0.29, 0.39, 0.13) to Γ. The least direct gap lies at Γ. Here k is in the reciprocal axes of the conventional cell."]}, "run_times": {"relaxation_and_ground_state": ["The learned potential PET-MAD, first guess at the structure, which DFT may not use (11 atoms): 11 s on 4 vCPUs (Intel Xeon).", "Our DFT code, r²SCAN single point, 3 runs (11 atoms): from 9 s (45 k-points) to 21 s (60 k-points, spin-polarised) on 4 vCPUs, summing to 46 s.", "Our DFT code, r²SCAN relaxation (11 atoms, 60 k-points, 7 steps): 9 s on 4 vCPUs (AMD EPYC).", "Our DFT code, r²SCAN single point with band energies (11 atoms, 60 k-points, bands at 118 k-points): 4 s on 16 vCPUs (AMD EPYC).", "Our DFT code, r²SCAN single point with band energies, 2 runs (11 atoms, 60 k-points): 10 s (bands at 20 k-points) and 14 s (bands at 15 k-points) on 4 vCPUs.", "Our DFT code, r²SCAN+SOC single point with band energies (11 atoms, 45 k-points, bands at 13 k-points): 7 s on 16 vCPUs (Intel Xeon).", "Together these used 8.9 vCPU-minutes."]}}